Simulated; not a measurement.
{"formula": "MnRh2", "space_group": "Pnma", "property": "magnetic ground state among collinear orders", "method": {"name": "r²SCAN", "program": "dft", "known_error": "On metals of V to Ni other than oxides and halides in our tests, it told rightly whether a magnet has a net moment or is an antiferromagnet in 82 of 96, made strong magnets' net moments 14% too large on average, and gave moments to 13 of 22 that have no magnetic order. Its competing phases and elements may have used any of our builds. Put on one zero, their energies agreed within 0.13 meV per atom in nine of ten, but about one magnetic run in fifty ended in another state."}, "notes": ["The moments are spins alone, and a site's is that within a sphere whose radius is about 0.4 of its atom's shortest bond.", "A label such as Rh1 counts that element's sites, in the structure's order.", "Plain r²SCAN's moments in the antiferromagnetic metals that we tested were about right where the measured ones are large, but 1 to 2 μB too high where those are about 2 μB or less. Plain r²SCAN also gives moments, small or large, to many metals that have no magnetic order.", "r²SCAN's large moments on Mn made several metals' volumes over 5% too large in our tests."], "caution": "Some of these results are doubtful; see the notes after them.", "values": {"magnetic_order": "antiferromagnetic", "kind_of_order_is_decided_in_this_method": true, "net_moment_μB_per_formula_unit": 0.0, "site_moments_μB": {"Mn": [3.68, -3.68], "Rh1": [0.05, -0.05], "Rh2": [0.06, -0.06]}, "list_of_orders": [{"order": "the ground state's order (spins opposed in all of the Mn–Mn pairs at 2.89 Å, none at 3.68 Å and none at 6.08 Å)", "energy_meV_per_magnetic_atom": -126}, {"order": "spins opposed in all of the Mn–Mn pairs at 2.89 Å, all at 3.68 Å and all at 6.08 Å", "energy_meV_per_magnetic_atom": -69}, {"order": "spins opposed in half of the Mn–Mn pairs at 2.89 Å, none at 3.68 Å and none at 6.08 Å", "energy_meV_per_magnetic_atom": -66}, {"order": "spins opposed in half of the Mn–Mn pairs at 2.89 Å, all at 3.68 Å and all at 6.08 Å", "energy_meV_per_magnetic_atom": -64}, {"order": "parallel spins", "energy_meV_per_magnetic_atom": 0}]}, "structure": {"cell": {"a": 5.351, "b": 3.848, "c": 7.991}, "sites": [["Mn", "4c", 0.1324, 0.25, 0.0892], ["Rh", "4c", 0.1158, 0.25, 0.7538], ["Rh", "4c", 0.1322, 0.25, 0.4174]], "relaxed_in": "r²SCAN", "starting_structure": "a calculated one from the Alexandria database"}, "ground_state": {"method": "r²SCAN", "program": "dft", "energy_above_hull_meV_per_atom": 18}, "notes_on_the_results": {"notes": ["By their coarse meshes of k-points, the list's energies can be several meV off.", "Spins are opposed in all of the Mn–Mn pairs at 2.78 Å and in none at 3.71 Å. The spins form alternating (010) layers, 1.9 Å apart.", "This is the lowest state found from 12 collinear starts. The list's distances and energies, per Mn, are from rougher runs with fewer k-points, on the structure relaxed from parallel spins. With the two compared states relaxed and with the full k-points, this state lies 153 meV per Mn below parallel spins. The list leaves out further states, from −60 up."]}}